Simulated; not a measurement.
{"formula": "Rh2AuBe3", "space_group": "P4/mmm", "property": "electric field gradients and quadrupole couplings", "method": {"name": "r²SCAN", "program": "dft", "known_error": "These runs use's own PAW data, which differ from the ground state's."}, "notes": ["The gradients are for atoms at rest. Vzz is the tensor's principal value of largest size. A coupling is the size of eQVzz/h, for the isotope's tabulated quadrupole moment Q (Stone, IAEA, INDC(NDS)-0833, 2021). A site's number counts its element's sites in the structure's order.", "Spin–orbit coupling is left out, which can move the gradients at and beside Au. In our tests it moved some heavy elements' by next to nothing, and Bi's in Bi₂Se₃ by over half."], "structure": {"cell": {"a": 2.841, "c": 8.363}, "sites": [["Rh", "2g", 0, 0, 0.3362], ["Au", "1a", 0, 0, 0], ["Be", "1d", 0.5, 0.5, 0.5], ["Be", "2h", 0.5, 0.5, 0.2001]], "relaxed_in": "r²SCAN", "starting_structure": "a calculated one from the Open Quantum Materials Database"}, "values": {"sites": {"Rh": {"Vzz_1e21_V_per_m2": 1.84, "asymmetry": 0.0}, "Au": {"Vzz_1e21_V_per_m2": -21.3, "asymmetry": 0.0, "Vzz_axis": "along c (towards a neighbouring Rh)", "isotope": "197Au", "quadrupole_coupling_size_MHz": 281, "highest_NQR_line_MHz": 141}, "Be1": {"Vzz_1e21_V_per_m2": -0.03}, "Be2": {"Vzz_1e21_V_per_m2": 0.2, "asymmetry": 0.0, "isotope": "9Be", "quadrupole_coupling_size_MHz": 0.253, "highest_NQR_line_MHz": 0.127}}}, "ground_state": {"method": "r²SCAN", "program": "dft", "energy_above_hull_meV_per_atom": 12, "magnetic_order": "none"}, "notes_on_the_results": {"notes": ["By Löwdin's projections in the DFT code, Au's d orbitals hold 9.52 electrons, and dxy + dx²−y² − (dxz + dyz)/2 − dz² is +0.04, with z along the axis of Vzz. These counts move charge from anions to cations, so they compare only between sites with like neighbours, and to about 0.03 electron. A positive imbalance makes Vzz more positive, but uneven p orbitals, which aren't counted, often outweigh it.", "The gradient at Au is less sure than the known error says. Those of linear gold(I) were 11 to 38% too small, and those of square-planar gold(III) up to 1.9 mm/s off, most of all where the measured one is near zero.", "At Rh, Be1 and Be2, a coarser mesh of k-points may change the gradient by up to a quarter, or by 0.04 × 10²¹ V/m² where it is small.", "At Be1 the asymmetry comes out as 0.00, and 9Be's coupling and highest NQR line as 0.04 and 0.02 MHz. Only Vzz is given as a value, and it shows only that the gradient is near zero, since in a metal so small a one may be mostly the k-mesh's noise.", "The remaining notes are on the crystal's structure and ground state.", "The crystal lies 12 meV per atom above another structure of this formula, one built by analogy with a form of Mg₃Rh₂Au, in space group Cmmm."]}, "run_times": {"this_property": ["r²SCAN single point with electric field gradients (6 atoms, 5,600 k-points): 18 s on 4 vCPUs (Intel Xeon).", "r²SCAN single point with electric field gradients on a coarser k-mesh as a check (6 atoms, 2,704 k-points): 9 s on 4 vCPUs (Intel Xeon).", "r²SCAN single point (6 atoms, 1,296 k-points): 16 s on 4 vCPUs (Intel Xeon).", "Together these used 2.9 vCPU-minutes."]}}